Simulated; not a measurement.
{"formula": "MnS2", "space_group": "Pa-3", "property": "vacancy", "of": {"defect": "S vacancy", "charge": 0}, "method": {"name": "r²SCAN supercell, relaxed in a fixed cell", "program": "dft", "known_error": "In 25 pure metals the vacancy's energy was 0.3 eV from the measured one on average and up to 1.1 eV off, and five vacancies other than O's in compounds with a gap were 0.2 to 1.1 eV too low; no alloy or metallic compound was checked, and of magnetic compounds only two oxides, whose O vacancies were 0.3 and 0.9 eV too high."}, "notes": ["It is in an antiferromagnetic supercell of 96 atoms that repeats every 12.1 Å.", "Only the neutral defect was calculated, though in a crystal with a gap a charged one may cost less.", "The remaining notes are on the crystal's structure and ground state.", "A real form can lie above another if it is made at high pressure or temperature. DFT can also misrank two forms, as r²SCAN puts rutile above anatase, and hcp Co above bcc.", "r²SCAN can choose the wrong magnetic order, or give one to a crystal that really has none."], "caution": "Some of these results are doubtful; see the notes after them.", "structure": {"cell": {"a": 6.056}, "sites": [["Mn", "4a", 0, 0, 0], ["S", "8c", 0.4004, 0.4004, 0.4004]], "relaxed_in": "r²SCAN", "starting_structure": "a measured one from the Crystallography Open Database"}, "values": {"formation_energy_with_its_atom_put_in_its_element_eV": 1.14, "the_same_with_no_atom_moved_eV": 1.72, "element_as": "orthorhombic S₈ (space group Fddd)", "change_of_net_moment_muB": 0.0}, "ground_state": {"method": "r²SCAN", "program": "dft", "energy_above_hull_meV_per_atom": 64, "magnetic_order": "antiferromagnetic"}, "notes_on_the_results": {"notes": ["A magnetic order or a slight distortion makes its S atoms unlike, and this is the cheapest that was calculated.", "Relaxing moves the nearest atom, S, by 0.37 Å inwards.", "The crystal's gap in r²SCAN is 1.08 eV, and the vacancy leaves no level deep in it, and no free electrons or holes.", "A learned potential (PET-OMat) gave DFT its first guesses. It also pushed the atoms around this vacancy to look for other minima, and the lowest that it reached in that way led DFT to the same energy as another starting structure. From the undistorted crystal, DFT reached the same energy. Also relaxed: another S, 0.01 eV higher (its largest move is S's 0.38 Å).", "The crystal lies above a mixture that has elemental S, so S's chemical potential in it may be above the element's, which would raise the energy by as much.", "The remaining notes are on the crystal's structure and ground state.", "The crystal lies 64 meV per atom above another structure of this formula, one built by analogy with a form of VS₂, in space group P-3m1.", "In its magnetic order, a distortion shifts atoms by up to 0.02 Å, which is averaged out in the structure that is given.", "Without a U, the gap in r²SCAN of a compound with moments on an open d shell can be several times too narrow."]}, "run_times": {"this_property": ["The learned potential PET-OMat, relaxations of a supercell with a vacancy (95 atoms, 2 defect positions): 92 s on 16 vCPUs (AMD EPYC).", "r²SCAN relaxation in a fixed cell, 6 runs (6 k-points, spin-polarised): from 76 s (95 atoms, 4 steps) to 2.3 min (95 atoms, 6 steps) on 16 vCPUs (AMD EPYC), summing to 11 min.", "r²SCAN single point, 6 runs (spin-polarised): from 16 s (24 atoms, 108 k-points) to 3.6 min (95 atoms, 3×3×3 k-mesh) on 16 vCPUs (AMD EPYC), summing to 9.8 min.", "r²SCAN single point (24 atoms, 24 k-points, spin-polarised): 32 s on 4 vCPUs (AMD EPYC).", "Together these used 6.0 vCPU-hours.", "Its runs, timed or not, include those on the perfect crystal, but not any shared ones behind its element's energy."]}}